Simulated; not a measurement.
{"reaction": "[PbF₂(H₂O)] + F⁻ ⇌ [PbF₃]⁻ + H₂O", "what": "Binding of F⁻, to give Pb(II) with 3 × fluoride, at a net charge of −1", "ligand": {"name": "fluoride", "as_a_neutral_molecule": "HF", "SMILES_without_its_movable_protons,_and_with_its_donors_numbered": "[F-:1]"}, "about": "An equilibrium in water at 25 °C and infinite dilution, of the sort that decides what wet etches, cleans and polishes dissolve and keep in solution. A complex here has one central atom, and is given in its lowest form found, with whatever number of bound waters that has. Ions and ligands are crossed to fill series, so many of these species would really precipitate, polymerise or react further, or form too slowly to be seen, and none of that is considered.", "series": ["Binding of F⁻, to give M(II) with 3 × fluoride, at a net charge of −1", "Binding of L, with a charge of −1, to give Pb(II) with 3 × L, at a net charge of −1", "Binding of F⁻, to give Pb(II) with n × fluoride, at a net charge of +2 − n"], "method": {"solvent": "There are two models of the water, both inside a continuum. The fuller one gives each solute 12 explicit outer waters, beyond any that are bound to its centre. The other has no outer waters. The continuum has no hydrogen bonds, and hydrates small or highly charged ions too weakly, so without outer waters a reaction that neutralises charge is often too favourable by many powers of ten.", "structures": "The learned potential OrbMol-v2, with a cheap continuum and corrections from DFT, searched the number of bound waters, the donors, the protons' places, the shape and the conformation. The lowest forms were then relaxed in B3LYP-D4 by PySCF, in C-PCM water with SMD's radii, with def2-SVP on H to F, def2-TZVP on heavier atoms (less the main groups' f functions), and diffuse functions on N, chalcogens and halogens. They were ranked by their free energy in ωB97M-V, the main method, less 8 kJ/mol for each bound water, which is our estimate of its gain from outer waters. The lowest was given outer waters, as were any close second and any likely form with one or two more bound waters, which may last only among outer ones. The lowest of those was then taken, by that method and the potential's vibrations, or by DFT's own where those were in doubt. It's used in every method. The model with no outer waters uses the form from which that cluster was begun, which needn't be its own lowest. Except under its clusters, a species is described below as it is with no outer waters.", "outer_waters": "The learned potential searched about 250 arrangements of the outer waters on that form, and B3LYP-D4 relaxed the whole of the likeliest cluster in which the solute keeps its protons and ligands. Its vibrations are from one-sided differences of DFT's forces, less the potential's estimate of their anharmonic error. A solute X has the chemical potential of X(H₂O)₁₂, less that of (H₂O)₁₂ at a twelfth of the liquid's concentration. One minimum so stands for the liquid's many arrangements. Bound waters may come off as it relaxes, which leaves more than 12 outer ones, and those further ones are subtracted at water's own chemical potential. The solute's conformation isn't searched again among the waters, so it may keep an inner hydrogen bond that they would really open. A free ligand, or an ion with only water's ligands, usually has the mean of two or three independent searches. Any CCSD(T) value with outer waters is ωB97M-V's, plus what CCSD(T) changes in the reaction without them, in which each proton is for this counted as H₃O⁺ less H₂O. There is none if a species has another form among the waters.", "free_energies": "All methods share the terms for nuclear motion: a rigid rotor with B3LYP-D4's unscaled harmonic vibrations, from differences of its forces, with Grimme's free-rotor entropy for modes under about 100 cm⁻¹. Small imaginary wavenumbers, which waters' nearly free turns often give, count as real. The terms include the spin's multiplicity and the symmetry number, which for a complex and its clusters is that of its donors on the nearest ideal polyhedron, halved if it's chiral and its ligand isn't. A linear complex has the whole molecule's, if that is larger. Other forms, conformers and orbital degeneracy aren't counted. Solutes are at 1 mol/L, and water is the pure liquid.", "energies": "Final energies are single points by PySCF, in the def2-TZVPD basis with density fitting, in SMD's continuum of water at 25 °C, with SMD18's radii for Br and I and at least 2 Å for each metal. Elements past Kr have def2's scalar-relativistic core potentials, and there is no other relativity, no spin–orbit coupling and no counterpoise correction. The second continuum is C-PCM, with 1.2 times the van der Waals radii (1.32 Å for H, and at least 2.4 Å for metals) and no surface tensions. The values in a vacuum are on the same structures. There most ions with two or more negative charges don't bind their last electrons, which only the basis holds in. CCSD(T) is a composite estimate of its basis limit in a vacuum, with ωB97M-V's solvation energy added: Hartree–Fock in quadruple zeta, MP2's correlation extrapolated from triple and quadruple zeta (both by PySCF), and Psi4's DLPNO-CCSD(T) less its local MP2 in triple zeta, with its normal cut-offs, but for a tight one on pairs and looser ones on triples. The bases are jun-cc-pV(n+d)Z for H, B to F and Al to Cl, cc-pwCVnZ for the d block, and aug-cc-pwCVnZ less its highest diffuse shell for the heavier p block, with core potentials from Cu on. The d block's outer cores and the heavier p block's d shells are correlated, and other cores are frozen. On 14 small reactions of ours, the local approximation was 0.014 eV (0.6% of their mean size) from canonical CCSD(T) on average, and at most 0.04 eV (3%), and bound every complex a little too weakly.", "water": "With outer waters, a water molecule's chemical potential is the step from (H₂O)₁₂ to (H₂O)₁₃, by the means of about 16 searches of each. Without them, it's that of one molecule in the continuum, at 55.34 mol/L.", "properties": "Charges, spins and Wiberg's bond orders are of ωB97M-V's orbitals in SMD, in intrinsic atomic orbitals that are built on the free atoms' Hartree–Fock orbitals. The frontier levels are that calculation's too, where the lowest empty one is often a diffuse state, and the dipole is about the centre of mass.", "tests": "Of 464 species that were searched again with twice the starts, 13 came out over 14 kJ/mol lower with outer waters, which is 2.5 powers of ten in a constant, and 13 as much higher. The largest fall was 25 kJ/mol. Of 925 searches of outer waters on ions that had several, 1 ended over 25 kJ/mol above their middle one, or the lower of two. Such a stray is left out, but wouldn't be noticed in a complex with a ligand, which nearly always has only one. In 189 reactions with no outer waters, ωB97M-V/def2-QZVPPD was 2.9 kJ/mol from the main method on average (4.2% of their free energies' mean size). In 189 reactions with no outer waters, ωB97M-V by Psi4 was 0.9 kJ/mol from the main method on average (1.3% of their free energies' mean size).", "runs": "The runs below include those on rival forms, whose warnings needn't apply to the forms that are used."}, "results": [{"model": "with 12 outer waters", "equation": "[PbF₂(H₂O)] + F⁻ ⇌ [PbF₃]⁻ + H₂O", "known_error": "Against 553 binding constants that were measured, or follow from measured constants, ωB97M-V's values with 12 outer waters were 2.5 powers of ten off on average (50% of their mean size), with a mean error of +1.8. The other methods' average misses were: PBE0-D3(BJ) 3.3, r²SCAN-D4 2.9, CCSD(T) 2.5 (on 131). Between like-charged cases that differ only in the ion or the ligand, the 2741 changes were off by 67% of their measured mean size, and 92% of the 1754 of a power of ten or more had the right sign. Within one oxidation state, the 2708 changes were off by 67% of their measured mean size, and 92% of the 1736 of a power of ten or more had the right sign. The check of ωB97M-V, whose marks were 2 powers of ten, 50% and 85%, was missed. For the 270 with a ligand that we class, like this one, as binding by one donor, the mean error was +0.3, with a standard deviation of 1.9. For the 16 with this case's charges, the mean error was −0.1, with a standard deviation of 2.0. For the 24 with this ion, the mean error was +0.6, with a standard deviation of 2.6. For the 44 with this ligand, the mean error was +0.1, with a standard deviation of 1.5.", "scatter": "Independent searches of one solute's outer waters scatter by about 6 kJ/mol, which here is a standard deviation of about 1.5 in the value.", "log₁₀ K of binding": {"ωB97M-V": 1.2, "PBE0-D3(BJ)": 0.4, "r²SCAN-D4": 0.5, "CCSD(T)": 1.8}, "agreement": "The 4 methods agree in sign, and span 1.4, or 117% of ωB97M-V's value. They share the structures and the model of the water, whose errors aren't in that spread."}, {"model": "with no outer waters", "equation": "[PbF₂(H₂O)] + F⁻ ⇌ [PbF₃]⁻ + H₂O", "known_error": "Against 553 binding constants that were measured, or follow from measured constants, ωB97M-V's values with no outer waters were 9.3 powers of ten off on average (185% of their mean size), with a mean error of +9.3. The other methods' average misses were: PBE0-D3(BJ) 10.0, r²SCAN-D4 10.1, LC-ωPBE-D3(BJ) 10.4, CCSD(T) 9.1 (on 188). Between like-charged cases that differ only in the ion or the ligand, the 2741 changes were off by 121% of their measured mean size, and 93% of the 1754 of a power of ten or more had the right sign. Within one oxidation state, the 2708 changes were off by 120% of their measured mean size, and 93% of the 1736 of a power of ten or more had the right sign. The check of ωB97M-V, whose marks were 2 powers of ten, 50% and 85%, was missed. For the 270 with a ligand that we class, like this one, as binding by one donor, the mean error was +6.9, with a standard deviation of 5.1. For the 16 with this case's charges, the mean error was +8.7, with a standard deviation of 4.2. For the 24 with this ion, the mean error was +7.2, with a standard deviation of 5.2. For the 44 with this ligand, the mean error was +14.4, with a standard deviation of 3.7.", "log₁₀ K of binding": {"ωB97M-V": 11.8, "PBE0-D3(BJ)": 11.8, "r²SCAN-D4": 13.0, "LC-ωPBE-D3(BJ)": 11.4, "CCSD(T)": 12.4}, "agreement": "The 5 methods agree in sign, and span 1.6, or 14% of ωB97M-V's value. They share the structures and the model of the water, whose errors aren't in that spread.", "in_another_continuum": {"ωB97M-V in C-PCM": 14.8}}], "free_energy's_parts_kJ_per_mol": {"ωB97M-V energy in a vacuum": -259.0, "ωB97M-V SMD solvation": 188.6, "B3LYP-D4 nuclear motion, with spin and symmetry": 3.2, "total with no outer waters": -67.2, "ωB97M-V change to the model with outer waters": 60.5, "total with 12 outer waters": -6.7}, "species": [{"species": "[PbF₂(H₂O)]", "spin": "singlet", "coordination_number": 3, "shape": "distorted trigonal pyramidal", "bonds_to_the_centre": [{"donor": "F", "B3LYP-D4_lengths_Å": [2.207, 2.208], "ωB97M-V_bond_orders": [0.44, 0.44]}, {"donor": "H₂O", "B3LYP-D4_lengths_Å": [2.548], "ωB97M-V_bond_orders": [0.23]}], "ωB97M-V_charges_e": {"Pb": 1.38, "F, on average": -0.75, "H₂O": 0.12}, "most_positive_proton": {"on": "O", "ωB97M-V_charge_e": 0.428, "B3LYP-D4_bond_length_Å": 0.972}, "ωB97M-V_levels_eV": {"highest filled": -10.492, "lowest empty": 0.716}, "ωB97M-V_dipole_D": 11.91, "ωB97M-V_SMD_solvation_energy_kJ_per_mol": -169.9, "CCSD_T1_diagnostic": 0.0175, "B3LYP-D4_zero_point_energy_kJ_per_mol": 67.5, "symmetry_number": 1, "searched": {"relaxations by the learned potential": 264, "constitutions ranked by DFT": 17, "forms that DFT began to relax": 8}, "other_forms": [{"form": "[PbF₂(H₂O)₂]", "spin": "singlet", "shape": "seesaw", "donors": {"F": 2, "H₂O": 2}, "free_energy_above_it_with_no_outer_waters_kJ_per_mol": {"ωB97M-V": 8.6, "PBE0-D3(BJ)": 9.4, "r²SCAN-D4": 6.0, "LC-ωPBE-D3(BJ)": 11.2}}, {"form": "[PbF₂]", "spin": "singlet", "shape": "bent", "donors": {"F": 2}, "free_energy_above_it_with_no_outer_waters_kJ_per_mol": {"ωB97M-V": 6.6, "PBE0-D3(BJ)": 6.6, "r²SCAN-D4": 12.6, "LC-ωPBE-D3(BJ)": 4.3}}], "forms_compared_with_outer_waters": {"about": "Each is from its own search, and as DFT left it. Their free energies are by ωB97M-V and the learned potential's vibrations, and are unsure by about 10 kJ/mol. ", "forms": [{"form": "[PbF₂(H₂O)]", "spin": "singlet", "shape": "trigonal pyramidal", "donors": {"F": 2, "H₂O": 1}, "free_energy_kJ_per_mol": 0}, {"form": "[PbF₂(H₂O)₂]", "spin": "singlet", "shape": "seesaw", "donors": {"F": 2, "H₂O": 2}, "free_energy_kJ_per_mol": 12}]}, "its_clusters_with_outer_waters": [{"hydrogen_bonds_given_to_the_outer_waters": 2, "hydrogen_bonds_taken_from_them": 3, "ωB97M-V_charge_on_them_e": -0.05, "B3LYP-D4_bonds_to_the_centre_Å": {"F": [2.24, 2.274], "H₂O": [2.402]}, "ωB97M-V_chemical_potential_less_that_with_no_outer_waters_kJ_per_mol": -9.7}]}, {"species": "F⁻", "spin": "singlet", "ωB97M-V_most_negative_donor's_charge_e": -1.0, "ωB97M-V_levels_eV": {"highest filled": -10.196, "lowest empty": 3.901}, "ωB97M-V_dipole_D": 0.0, "ωB97M-V_SMD_solvation_energy_kJ_per_mol": -358.7, "CCSD_T1_diagnostic": 0.0207, "B3LYP-D4_zero_point_energy_kJ_per_mol": 0.0, "symmetry_number": 1, "its_clusters_with_outer_waters": [{"hydrogen_bonds_given_to_the_outer_waters": 0, "hydrogen_bonds_taken_from_them": 5, "ωB97M-V_charge_on_them_e": -0.36, "ωB97M-V_chemical_potential_less_that_with_no_outer_waters_kJ_per_mol": -73.5}, {"hydrogen_bonds_given_to_the_outer_waters": 0, "hydrogen_bonds_taken_from_them": 4, "ωB97M-V_charge_on_them_e": -0.35, "ωB97M-V_chemical_potential_less_that_with_no_outer_waters_kJ_per_mol": -68.4}, {"hydrogen_bonds_given_to_the_outer_waters": 0, "hydrogen_bonds_taken_from_them": 4, "ωB97M-V_charge_on_them_e": -0.33, "ωB97M-V_chemical_potential_less_that_with_no_outer_waters_kJ_per_mol": -70.5}]}, {"species": "[PbF₃]⁻", "spin": "singlet", "coordination_number": 3, "shape": "trigonal pyramidal", "bonds_to_the_centre": [{"donor": "F", "B3LYP-D4_lengths_Å": [2.234, 2.234, 2.234], "ωB97M-V_bond_orders": [0.41, 0.41, 0.41]}], "ωB97M-V_charges_e": {"Pb": 1.3, "F, on average": -0.77}, "ωB97M-V_levels_eV": {"highest filled": -9.953, "lowest empty": 1.18}, "ωB97M-V_dipole_D": 11.33, "ωB97M-V_SMD_solvation_energy_kJ_per_mol": -309.3, "CCSD_T1_diagnostic": 0.0185, "B3LYP-D4_zero_point_energy_kJ_per_mol": 8.2, "B3LYP-D4_symmetric_stretch_of_the_bonds_to_the_centre_cm⁻¹": 359, "symmetry_number": 3, "searched": {"relaxations by the learned potential": 352, "constitutions ranked by DFT": 12, "forms that DFT began to relax": 10}, "B3LYP-D4_harmonic_wavenumbers_cm⁻¹": "115 118 134 325 326 359", "B3LYP-D4_atoms_Å": "Pb 0.000 0.000 0.000; F -1.830 1.066 0.713; F -1.065 -1.943 0.284; F 0.717 -0.115 2.113", "forms_compared_with_outer_waters": {"about": "Each is from its own search, and as DFT left it. Their free energies are by ωB97M-V and the learned potential's vibrations, and are unsure by about 10 kJ/mol. ", "forms": [{"form": "[PbF₃]⁻", "spin": "singlet", "shape": "trigonal pyramidal", "donors": {"F": 3}, "free_energy_kJ_per_mol": 0}, {"form": "[PbF₃(H₂O)₂]⁻", "spin": "singlet", "shape": "square pyramidal", "donors": {"F": 3, "H₂O": 2}, "free_energy_kJ_per_mol": 24}]}, "its_clusters_with_outer_waters": [{"hydrogen_bonds_given_to_the_outer_waters": 0, "hydrogen_bonds_taken_from_them": 6, "ωB97M-V_charge_on_them_e": -0.4, "B3LYP-D4_bonds_to_the_centre_Å": {"F": [2.261, 2.263, 2.275]}, "ωB97M-V_chemical_potential_less_that_with_no_outer_waters_kJ_per_mol": -29.1}], "the_first_cluster's_B3LYP-D4_atoms_Å": "Pb 0.000 0.000 0.000; F -2.003 1.018 0.267; F -1.141 -1.943 0.180; F 0.189 -0.033 2.267; O -2.715 -2.192 2.382; H -3.138 -1.330 2.596; H -2.173 -2.038 1.579; O 1.215 -2.176 3.426; H 0.855 -1.345 3.027; H 2.164 -2.014 3.527; O -4.354 1.090 -1.001; H -4.274 1.975 -1.424; H -3.472 0.960 -0.578; O -2.253 3.650 0.366; H -2.940 3.791 1.060; H -2.135 2.667 0.343; O -0.083 2.332 3.469; H 0.043 1.461 3.024; H 0.059 3.005 2.764; O -3.820 3.695 -1.915; H -3.248 3.801 -1.116; H -4.547 4.324 -1.789; O 0.201 4.206 1.426; H 0.230 5.119 1.749; H -0.698 4.101 1.024; O -5.584 1.589 1.346; H -6.547 1.505 1.286; H -5.227 1.397 0.436; O -2.731 2.352 4.189; H -1.782 2.377 3.910; H -3.203 2.956 3.577; O -4.036 0.117 3.181; H -3.510 0.856 3.570; H -4.621 0.560 2.529; O -4.235 3.768 2.281; H -4.790 4.550 2.425; H -4.840 3.056 1.954; O 0.564 -3.788 1.206; H -0.074 -3.171 0.783; H 0.851 -3.299 2.008"}], "run_times": ["a search by a learned potential (OrbMol-v2, with a cheap continuum), with single points by B3LYP-D4 in C-PCM water in PySCF, 3 runs (3 to 12 atoms): 18 to 89 s each on 8 vCPUs (AMD EPYC, Intel Xeon).", "relaxation of the likeliest forms by B3LYP-D4 in C-PCM water, in PySCF, 3 runs (3 to 9 atoms): 17 to 250 s each on 4 vCPUs (AMD EPYC, Intel Xeon).", "a search by a learned potential (OrbMol-v2, with a cheap continuum), with single points and forces by B3LYP-D4 in C-PCM water in PySCF, 2 runs (16 to 18 atoms): 207 to 267 s each on 8 vCPUs (AMD EPYC).", "relaxation of the likeliest forms by B3LYP-D4 in C-PCM water, in PySCF, 2 runs (15 to 16 atoms): 137 to 233 s each on 8 vCPUs (AMD EPYC, Intel Xeon).", "vibrations by B3LYP-D4 in C-PCM water, in PySCF, 5 runs (3 to 9 atoms): 5 to 97 s each on 4 vCPUs (AMD EPYC).", "def2-TZVPD single points in PySCF, in four functionals in SMD water, and in ωB97M-V also in C-PCM and a vacuum, 7 runs (1 to 9 atoms): 8 to 99 s each on 4 vCPUs (AMD EPYC).", "a search for forms with more bound waters by a learned potential (OrbMol-v2, with a cheap continuum), with single points by B3LYP-D4 in C-PCM water in PySCF, 2 runs (10 to 15 atoms): 33 to 55 s each on 8 vCPUs (AMD EPYC).", "a search of outer waters by a learned potential (OrbMol-v2, with a cheap continuum), 8 runs (37 to 51 atoms): 409 to 880 s each on 32 vCPUs (AMD EPYC).", "relaxation with outer waters by B3LYP-D4 in C-PCM water, in PySCF, 8 runs (37 to 51 atoms): 219 to 954 s each on 16 vCPUs (AMD EPYC, Intel Xeon).", "def2-TZVPD single points in PySCF, in three functionals in SMD water, 5 runs (40 to 51 atoms): 467 to 1,028 s each on 16 vCPUs (AMD EPYC, Intel Xeon).", "vibrations with outer waters by B3LYP-D4 in C-PCM water, in PySCF, 5 runs (37 to 42 atoms): 590 to 1,407 s each on 32 vCPUs (AMD EPYC, Intel Xeon).", "single point by B3LYP-D4 in C-PCM water, in PySCF (1 atoms): 10 s on 4 vCPUs (AMD EPYC).", "def2-TZVPD single points in PySCF, in three functionals in SMD water, 3 runs (37 atoms): 510 to 528 s each on 8 vCPUs (AMD EPYC)."]}